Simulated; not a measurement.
{"formula": "Hg5O4Cl2", "space_group": "Ibam", "property": "spin–orbit splittings at the band edges", "method": {"name": "r²SCAN with spin–orbit coupling", "program": "dft", "known_error": "In our tests on 11 semiconductors with no atom heavier than tellurium, r²SCAN's split-off energies were typically 5% under the measured ones (in Carrier and Wei, arXiv:cond-mat/0403409), while its gaps are usually too narrow, and its spin splittings have had only one test against measurement (Sakano et al., arXiv:1205.3005)."}, "notes": ["The bands, and so the gap, were made self-consistent with spin–orbit coupling, with no atom moved.", "The crystal has an inversion, which with time reversal keeps every level twofold, so no band's spins are split.", "Coordinates of k are in the reciprocal axes of the conventional cell."], "structure": {"cell": {"a": 6.153, "b": 11.782, "c": 11.668}, "sites": [["Hg", "4a", 0, 0, 0.25], ["Hg", "8g", 0, 0.3431, 0.25], ["Hg", "8j", 0.2135, 0.1418, 0], ["O", "16k", 0.2003, 0.1458, 0.1767], ["Cl", "8j", 0.2307, 0.3933, 0]], "relaxed_in": "r²SCAN", "starting_structure": "a measured one from the Crystallography Open Database"}, "values": {"r²SCAN_gap_without_the_coupling_eV": 0.59, "r²SCAN_gap_with_the_coupling_eV": 0.57, "valence_top_at": "near k = (0.5, 0, 0.33)", "conduction_bottom_at": "Γ", "valence_spin_splitting_meV": 0, "valence_spin_splitting_coefficient_α_eV_Å": 0, "conduction_spin_splitting_meV": 0, "conduction_spin_splitting_coefficient_α_eV_Å": 0}, "ground_state": {"method": "r²SCAN", "program": "dft", "energy_above_hull_meV_per_atom": 0, "magnetic_order": "none"}, "notes_on_the_results": {"notes": ["Without the coupling, neither edge is a threefold level that lies clear of the other bands, so no split-off energy is given.", "The remaining notes are on the crystal's structure and ground state.", "At its size, the gap in r²SCAN is typically 20 to 40% too narrow, by our tests, and can be under half the real one."]}, "run_times": {"this_property": ["r²SCAN+SOC single point with band energies (22 atoms, 45 k-points, with a search for the band edges over many further k-points): 27 s on 16 vCPUs (AMD EPYC)."]}}